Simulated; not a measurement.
{"reaction": "NbCl2 → NbCl + Cl", "what": "Loss of Cl from niobium dichloride as a radical, in the gas", "about": "Each species is calculated as one uncharged molecule in vacuum, in its lowest form found, whatever its form in a real solid, liquid or vapour. Molecules are chosen to fill series, and some have never been made.", "series": ["Loss of Cl from MCl2 as a radical, in the gas", "Loss of X from NbX2 as a radical, in the gas", "Loss of Cl from NbClₙ as a radical, in the gas"], "method": {"program": "The DFT code, in Gaussian basis sets, with all electrons and scalar relativity (X2C).", "structures": "Shapes, conformers and spins were searched with the learned potential OrbMol-v2. The lowest few of each spin were then relaxed in PBE0-D3(BJ), which also gave the harmonic vibrations. That used x2c-TZVPPall on C and H, and the energies' basis on other atoms.", "energies": "Single points on those structures, each with a search for lower electronic states, in x2c-TZVPPall (quadruple zeta from K on) with added diffuse functions, and with no counterpoise correction. Open shells are unrestricted, and so is a singlet where that lowers it. Each species has the spin that is lowest in ωB97M-V, which is the main method. ωB97M(2) is a double hybrid. Its second-order term can fail badly for a partly filled d shell, above all in the first row.", "CCSD(T)": "On restricted Hartree–Fock orbitals, in x2c-TZVPPall, plus MP2's change on going to x2c-QZVPPall with added diffuse functions. Hf to Hg instead have cc-pwCVTZ-PP and cc-pwCVQZ-PP, with core potentials. The valence is correlated, with any shells just under it, and the rest is frozen. It isn't extrapolated to a complete basis.", "thermal_terms": "An ideal gas at 1 bar, of rigid rotors with PBE0-D3(BJ)'s unscaled harmonic vibrations. The entropy of modes under about 100 cm⁻¹ is damped by Grimme's formula. Only one conformer counts, so entropies and free energies of floppy molecules are rough. All the methods share these terms, and the spin–orbit shift.", "charges_and_bond_orders": "Intrinsic charges and spin populations come from the DFT code's own form of intrinsic atomic orbitals, and bond orders are Wiberg–Mayer indices in similar orbitals.", "spin_orbit_coupling": "Its shift is that of self-consistent two-component PBE0, in a triple-zeta basis with spin–orbit core potentials on heavy atoms. A light degenerate radical has its first-order lowering instead, and a free F, Cl or Br atom has its hydride's shift plus that lowering (an atom's from the DFT code's built-in PBE atom)."}, "check_against_measurements": "This reaction counts as unchecked, as the check had too few cases like it. On 30 measured transition metals' bond enthalpies (nearly all to F, Cl or methyl, and none of them to Zr or Hf), ωB97M-V is off by a mean of 18 kJ/mol (4.8%), and passes the marks that were set beforehand.", "check_of_the_search": "Of 139 random reactions that were searched again, with 2.5 times the effort and other random starts, 0 of 263 species and 2 of 32 saddles came out over 4 kJ/mol lower. The largest fall in a barrier was 41 kJ/mol (13%). The reaction enthalpies moved by a mean of 0.1 kJ/mol (0.04%). That leaves out 1 whose repeat hadn't ended.", "products_less_reactants": {"enthalpy_at_298_K_kJ_per_mol": {"ωB97M-V": 489.4, "PBE0-D3(BJ)": 484.0, "r²SCAN-D4": 487.6, "ωB97M(2)": 501.7, "CCSD(T)": 498.1}, "agreement": "The 5 values agree on its sign. They span 18 kJ/mol, or 4% of ωB97M-V's.", "its_parts_kJ_per_mol": {"ωB97M-V electronic energy": 492.3, "spin–orbit shift": -3.7, "PBE0-D3(BJ) zero-point energy": -2.6, "heating to 298 K": 3.4}, "PBE0-D3(BJ)_entropy_at_298_K_J_per_mol_K": 118, "ωB97M-V_Gibbs_energy_at_1_bar_kJ_per_mol": {"298 K": 454, "500 K": 429, "700 K": 403}, "D3(BJ)_dispersion's_part_of_PBE0's_value_kJ_per_mol": 3.6}, "the_broken_bond_in_PBE0-D3(BJ)": {"ligand": "Cl", "distances_Å": {"Nb–Cl": 2.291}, "bond_order": 0.98, "relaxed_force_constant_N_per_m": 233, "ligand's_intrinsic_charge_e": -0.39, "ligand's_Bader_charge_e": -0.63, "electronic_energy_to_part_the_unrelaxed_fragments_kJ_per_mol": 486, "their_relaxation_afterwards_kJ_per_mol": {"the rest": 0, "the ligand": 0}}, "ceilings_on_the_rate": {"method": "A rough ceiling, as no path was searched: the equilibrium constant, times the rate at which the two products would rejoin if every collision of hard spheres 5 Å across did so, and at most kT/h. A barrier to rejoining, a change of spin or the need to line up makes the real rate lower, perhaps by powers of ten. It's the forward rate alone, in the high-pressure limit, so a small molecule at a reactor's pressure can be far slower, and a surface far faster. The rates aren't checked against measurements, and an error of 10 kJ/mol changes one 8-fold at 300 °C. The methods share their entropies, whose error can be tenfold too, and isn't in the spread.", "200 °C": {"log10_of_the_rate_per_s": {"ωB97M-V": -37.9, "PBE0-D3(BJ)": -37.3, "r²SCAN-D4": -37.7, "ωB97M(2)": -39.2, "CCSD(T)": -38.8}, "spread_across_methods_in_powers_of_ten": 2.0, "in_ωB97M-V": {"set_by": "the products' parting", "ΔH_kJ_per_mol": 490, "log10_of_the_prefactor_of_exp(−ΔH/RT)_per_s": 16.3}}, "300 °C": {"log10_of_the_rate_per_s": {"ωB97M-V": -28.4, "PBE0-D3(BJ)": -27.9, "r²SCAN-D4": -28.3, "ωB97M(2)": -29.6, "CCSD(T)": -29.2}, "spread_across_methods_in_powers_of_ten": 1.6, "in_ωB97M-V": {"set_by": "the products' parting", "ΔH_kJ_per_mol": 491, "log10_of_the_prefactor_of_exp(−ΔH/RT)_per_s": 16.3}}, "400 °C": {"log10_of_the_rate_per_s": {"ωB97M-V": -21.8, "PBE0-D3(BJ)": -21.4, "r²SCAN-D4": -21.6, "ωB97M(2)": -22.7, "CCSD(T)": -22.5}, "spread_across_methods_in_powers_of_ten": 1.4, "in_ωB97M-V": {"set_by": "the products' parting", "ΔH_kJ_per_mol": 491, "log10_of_the_prefactor_of_exp(−ΔH/RT)_per_s": 16.3}}}, "species": [{"species": "NbCl2", "name": "niobium dichloride", "formula": "Cl2Nb", "spin": "quartet", "⟨S²⟩_in_ωB97M-V": 3.758, "spins_tried": ["doublet", "quartet"], "electronic_energies_of_other_low_spins_over_this_one_kJ_per_mol": {"broken-symmetry doublet (a mixture of spins, with ⟨S²⟩ = 1.68 in ωB97M-V)": {"ωB97M-V": 50.0, "PBE0-D3(BJ)": 57.0, "r²SCAN-D4": 48.2, "ωB97M(2)": 59.5}}, "starts_relaxed": {"by the learned potential": 18, "by DFT, until clearly higher": 6}, "in_PBE0-D3(BJ)": {"bonds_to_the_centre": [{"ligand": "Cl", "count": 2, "distances_Å": {"Nb–Cl": 2.291}, "bond_order": 0.98, "relaxed_force_constant_N_per_m": 233, "ligand's_intrinsic_charge_e": -0.39}], "angles_degrees": {"Cl–Nb–Cl": [162]}, "centre's_charge_e": {"intrinsic": 0.77, "Bader": 1.26}, "centre's_intrinsic_spin_population": 3.1, "dipole_moment_D": 0.68, "highest_filled_level_eV": -6.41, "orbital_gap_eV": 3.4, "zero_point_energy_kJ_per_mol": 4.9, "entropy_at_298_K_J_per_mol_K": 307, "strongest_harmonic_infrared_bands_[cm⁻¹,km/mol]": [[362, 3], [422, 168]], "atoms_Å": "Nb 0.000 0.000 0.000; Cl 2.209 0.100 0.597; Cl -2.024 0.485 -0.958"}}, {"species": "NbCl", "name": "niobium monochloride", "formula": "ClNb", "spin": "quintet", "⟨S²⟩_in_ωB97M-V": 6.006, "spins_tried": ["singlet", "triplet", "quintet"], "electronic_energies_of_other_low_spins_over_this_one_kJ_per_mol": {"broken-symmetry triplet (a mixture of spins, with ⟨S²⟩ = 2.72 in ωB97M-V)": {"ωB97M-V": 57.3, "PBE0-D3(BJ)": 66.3, "r²SCAN-D4": 58.7, "ωB97M(2)": 62.5}}, "starts_relaxed": {"by the learned potential": 26, "by DFT, until clearly higher": 3}, "in_PBE0-D3(BJ)": {"bonds_to_the_centre": [{"ligand": "Cl", "count": 1, "distances_Å": {"Nb–Cl": 2.289}, "bond_order": 1.06, "relaxed_force_constant_N_per_m": 229, "ligand's_intrinsic_charge_e": -0.4}], "centre's_charge_e": {"intrinsic": 0.4, "Bader": 0.63}, "centre's_intrinsic_spin_population": 4.01, "dipole_moment_D": 3.74, "highest_filled_level_eV": -5.39, "orbital_gap_eV": 2.77, "zero_point_energy_kJ_per_mol": 2.3, "entropy_at_298_K_J_per_mol_K": 260, "strongest_harmonic_infrared_bands_[cm⁻¹,km/mol]": [[389, 54]], "atoms_Å": "Nb 0.000 0.000 0.000; Cl -1.472 -1.699 -0.434"}}, {"species": "Cl", "name": "chlorine atom", "formula": "Cl", "smiles": "[Cl]", "spin": "doublet", "⟨S²⟩_in_ωB97M-V": 0.752}], "run_times": ["search over shapes, conformers and spins, with the learned potential OrbMol-v2, 2 runs (2 to 3 atoms): 9 s each on 4 vCPUs (AMD EPYC).", "PBE0-D3(BJ) relaxations and vibrations, in the DFT code, 3 runs (1 to 3 atoms): 5 to 922 s each on 4 vCPUs (AMD EPYC, Intel Xeon).", "single points in four functionals, with PBE0's charges and bond orders, in the DFT code, 5 runs (1 to 3 atoms): 7 to 283 s each on 4 vCPUs (AMD EPYC, Intel Xeon).", "PBE0 single points without and with spin–orbit coupling, in the DFT code, 3 runs (2 to 3 atoms): 3 to 36 s each on 4 vCPUs (AMD EPYC).", "CCSD(T) in a triple-zeta basis, and MP2 in a quadruple-zeta one, in the DFT code (3 atoms): 78 s on 8 vCPUs (AMD EPYC).", "CCSD(T) in a triple-zeta basis, and MP2 in a quadruple-zeta one, in the DFT code, 2 runs (1 to 2 atoms): 4 to 71 s each on 4 vCPUs (AMD EPYC).", "PBE0-D3(BJ) single points of the two unrelaxed fragments, in the DFT code (2 atoms): 14 s on 4 vCPUs (AMD EPYC)."]}